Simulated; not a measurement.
{"step": "CH3CH2CH* → CH3CH2C* + H*", "face": "hexagonal MoSi₂(10-11)", "about": "Part of a network of reactions for the thermal atomic layer deposition of MoSi2 on itself. The slab was cut from the crystal at rev-vdW-DF2's lattice (a = 4.612, c = 6.600 Å), and is 6.8 Å thick, with its lowest 45% of atoms held and Si outermost. In rev-vdW-DF2 it had the lowest surface energy, by only 0.7%, of 24 endings of 6 low-index faces that aren't polar, each in its smallest cell, at chemical potentials midway between those of the film's equilibria with its two neighbouring solids. In rev-vdW-DF2's tests of this slab with Cl, CO and an adatom, a finer k-mesh than the energies' moved an energy of adsorption by up to 0.02 eV (1.5%), a wider cell (where the site was the same) by 0.02 eV (1.3%), and more held layers by 0.03 eV (2.0%), where the percentages are of those energies' mean size. The solid MoSi2 of a cycle's reactions is the usual form, against which this one's static energy is +0.028 eV an atom in rev-vdW-DF2. The film is taken to be this form of the crystal, though it may grow in another, or be amorphous.", "method": "Plane-wave PAW DFT in our DFT code. rev-vdW-DF2 made the structures and vibrations, from starts that learned potentials proposed, and r²SCAN+rVV10, optB88-vdW and RPBE are single points on those structures. optB88-vdW is close kin to rev-vdW-DF2, so their agreement shows little, and RPBE has no dispersion, so it binds large fragments too weakly. A star marks what is adsorbed. Each fragment is alone in its cell on a clean face, where a film that grows is crowded and rough. Energies are electronic, with no zero-point energy unless they say so. The slab is Mo18Si42, with its lowest 27 atoms held, in a cell of 1.07 nm² by 25 Å, with a dipole correction. Its k-mesh is 2×2 shifted for structures and 3×3 for energies, which are extrapolated from a Gaussian smearing of 0.2 eV. Each energy had a search for lower electronic states. rev-vdW-DF2's also tested for a magnet, and the other methods have spin only where it found one. Wavenumbers are with the slab held still, so by the reduced mass the stretch of a bond to one of its atoms is too low, by up to about half where that atom is much the lighter. Reactants and products are each at their lowest found, and apart, from runs that aren't among those timed here. Atoms count as bonded within 1.22 times the sum of their covalent radii plus 0.1 Å, and hollows of different stacking aren't told apart.", "search": "The learned potential PET-MAD began 18 scans and 40 guesses with the bonds half made, and refined the lowest, which it also tried at 24 other places. Another learned potential climbed from 32 copies of the lowest tops. DFT tried 3 of the lowest paths, and a lower one may exist. Moves between sites and conformers are taken to be faster than the step. One calculator jumped between all these structures, which is the likely cause of any warning on its trajectory's energy.", "known_errors": ["Against 15 barriers of small molecules on Ru, Rh, Ir and NiAl, derived from measurements (three are those of functionals that match molecular beams, one of them RPBE), the mean absolute error was 0.41 eV (46% of the mean size) in rev-vdW-DF2, 0.50 (55%) in r²SCAN+rVV10, 0.35 (39%) in optB88-vdW and 0.16 (18%) in RPBE. On average rev-vdW-DF2 put the 7 from the gas 0.56 eV (77%) too low, the 5 splittings on the surface 0.29 eV (31%) too low and the 3 recombinations 0.28 eV (22%) too high. In rev-vdW-DF2, 29 differences between them of over 0.2 eV (0.87 on average) were 58% off, and 86% had the right sign. So rev-vdW-DF2 missed our pass mark (0.2 eV and 25%, with differences under 50% off and 85% right in sign). RPBE met it. Trends between faces are barely tested. No measured case had a halogen, a precursor or a large ligand, or was on Mo or a silicide.", "A random 162 steps were searched again on PET-MAD alone, about three times as hard and from another seed. In rev-vdW-DF2 its top was over 0.1 eV lower (about 14% of a typical barrier) in 24, and that much higher in 11. Only 10 of the lower ones were converged saddles that lead to the products, and those were at most 0.5 eV lower.", "As a test of the program alone, VASP made r²SCAN+rVV10 single points on the same structures for 1099 steps of smaller fragments without spin. Its barriers differed from our DFT code's by a mean 0.004 eV (0.6% of their mean size), and by at most 0.03."], "outcome": "The top is a saddle that was converged on DFT's forces, with a negative curvature along its mode. DFT relaxations from its two sides gave the structures before and after it. Those could stop at 0.05 eV/Å, so either may be a shelf and no true minimum.", "top_above_the_reactants_eV": {"rev-vdW-DF2": 0.78, "r²SCAN+rVV10": 0.89, "optB88-vdW": 0.82, "RPBE": 0.97, "range": "0.19 eV, 22% of their mean size (0.11 eV without RPBE)"}, "reaction_energy_eV": {"rev-vdW-DF2": 0.21, "r²SCAN+rVV10": 0.15, "optB88-vdW": 0.25, "RPBE": 0.51, "range": "0.36 eV, 129% of their mean size (0.10 eV without RPBE)", "signs": "agree"}, "rates": {"about": "By transition-state theory, at kT/h over the highest in free energy of the top and the two sides, with no tunnelling, diffusion or count of equivalent paths. Where two fragments meet, a constant is per site, and is to be multiplied by both coverages. The adsorbate's atoms vibrate harmonically on a rigid slab, with imaginary modes and those under 50 cm⁻¹ raised to that, which understates the entropy of what is loosely bound.", "°C": [200, 300, 400], "forward": {"rev-vdW-DF2_zero_point_change_to_the_top_eV": -0.16, "rev-vdW-DF2_prefactor_over_the_top_at_300_°C_per_s": "5.1e+12", "log10_rate_constant_per_s": {"rev-vdW-DF2": [6.0, 7.3, 8.1], "r²SCAN+rVV10": [4.8, 6.3, 7.3], "optB88-vdW": [5.6, 6.9, 7.8], "RPBE": [4.0, 5.5, 6.7], "range": [2.0, 1.8, 1.4], "range_without_RPBE": [1.2, 1.0, 0.8]}}, "backward": {"rev-vdW-DF2_zero_point_change_to_the_top_eV": -0.03, "rev-vdW-DF2_prefactor_over_the_top_at_300_°C_per_s": "7.9e+12", "log10_rate_constant_per_s": {"rev-vdW-DF2": [7.2, 8.2, 8.9], "r²SCAN+rVV10": [5.3, 6.6, 7.6], "optB88-vdW": [7.1, 8.1, 8.9], "RPBE": [8.3, 9.1, 9.7], "range": [3.0, 2.5, 2.1], "range_without_RPBE": [1.9, 1.6, 1.3]}}}, "in_rev-vdW-DF2": {"apart": {"CH3CH2CH*": "C to 2 Si", "CH3CH2C*": "C to 1 Mo and 3 Si", "H*": "H to 1 Mo and 1 Si"}, "along_the_path": {"before": {"eV_against_the_top_on_the_structures_mesh": -0.33, "parting_C1–H2_Å": 1.17, "bonded": "C to 1 Mo and 2 Si; H to 1 Mo"}, "top": {"eV_against_the_top_on_the_structures_mesh": 0.0, "parting_C1–H2_Å": 1.59, "bonded": "C to 1 Mo and 2 Si; H to 1 Mo"}, "after": {"eV_against_the_top_on_the_structures_mesh": -0.6, "parting_C1–H2_Å": 2.49, "bonded": "C to 1 Mo and 2 Si; H to 1 Mo and 1 Si"}}, "at_the_top": {"bonds_to_the_slab_Å": {"C1–Si(s)": [1.93, 1.95], "C1–Mo(s)": [2.26], "H2–Mo(s)": [1.8]}, "own_bonds_Å": {"C1–C3": 1.53, "C3–H4": 1.11, "C3–H5": 1.11, "C3–C6": 1.53, "C6–H7": 1.1, "C6–H8": 1.1, "C6–H9": 1.1}, "bader_charge_e": -1.43, "bader_charges_e": {"C1": -1.43, "H2": -0.1, "C3": 0.08, "H4": 0.0, "H5": 0.0, "C6": 0.03, "H7": 0.0, "H8": -0.01, "H9": -0.01}, "work_function_eV": {"clean": 5.07, "with_it": 4.64}, "d_band_centre_of_the_bonded_atoms_when_clean_eV": -0.1, "largest_move_of_a_slab_atom_Å": 0.19, "wavenumbers_cm-1": "995i 74 95 157 228 263 393 474 513 595 781 904 1041 1057 1063 1246 1288 1361 1418 1438 1443 1719 2891 2923 2932 2994 3012", "structure_Å": "C1 0.00 0.00 0.64; H2 -1.44 -0.66 0.52; C3 -0.05 -0.31 2.14; H4 -0.94 0.18 2.59; H5 -0.20 -1.40 2.27; C6 1.21 0.14 2.88; H7 1.14 -0.09 3.95; H8 2.10 -0.37 2.47; H9 1.37 1.22 2.77; Mo(s) -1.20 -0.37 -1.24; Si(s) 1.23 -0.94 -0.51; Si(s) 0.04 1.86 0.09"}}, "run_times": ["a search for a fragment's poses with the learned potential PET-MAD (69 atoms): 282 s on 16 vCPUs (AMD EPYC).", "a search for a step's saddles with the learned potential PET-MAD (69 atoms): 534 s on 16 vCPUs (Intel Xeon).", "rev-vdW-DF2 search for a saddle and its ends in our DFT code, with the learned potential PET-MAD choosing the steps (69 atoms): 508 s on 16 vCPUs (AMD EPYC).", "rev-vdW-DF2 relaxation of a slab in our DFT code (60 atoms): 35 s on 16 vCPUs (Intel Xeon).", "rev-vdW-DF2 single point on a slab in our DFT code, with a search for lower electronic states, 3 runs (60 to 69 atoms): 21 to 159 s each on 16 vCPUs (AMD EPYC, Intel Xeon).", "r²SCAN+rVV10 single point on a slab in our DFT code, with a search for lower electronic states, 2 runs (60 to 69 atoms): 94 to 166 s each on 16 vCPUs (AMD EPYC, Intel Xeon).", "optB88-vdW single point on a slab in our DFT code, with a search for lower electronic states, 2 runs (60 to 69 atoms): 26 to 38 s each on 16 vCPUs (Intel Xeon).", "RPBE single point on a slab in our DFT code, with a search for lower electronic states, 2 runs (60 to 69 atoms): 21 to 33 s each on 16 vCPUs (AMD EPYC, Intel Xeon).", "searches for saddles and their ends with a learned potential, and not DFT (69 atoms): 24 s on one shared H100.", "rev-vdW-DF2 force constants of an adsorbate by finite differences in our DFT code, 2 runs (69 atoms): 529 to 695 s each on 16 vCPUs (Intel Xeon)."]}